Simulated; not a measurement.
{"formula": "Mg3Zn3Ga8", "space_group": "Immm", "property": "optical response and colour of a metal", "method": {"name": "r²SCAN", "program": "dft", "known_error": "In our tests on 21 metals, its reflectance near 633 nm missed the measured one by 4 percentage points in the median, but by 19 to 28 in copper, TiN and AuAl₂, and in an earlier test by 38 in VN."}, "notes": ["The spectrum is that of independent particles, without local fields or spin–orbit coupling. The free electrons' damping isn't calculated, but taken as 0.1 eV. The transitions between bands are smeared by 0.1 eV, and their lifetimes, which would smooth peaks and dips, are left out.", "A reflectance is a flat surface's at normal incidence, and the colour is that of its mirror reflection in daylight. They and ε are means over polarisations. The film is free-standing and has that mean ε, and the sunlight is AM1.5G. The sphere is far smaller than the wavelength, and a value for a range is a mean over photon energy.", "The lowest plasmon is taken as the first energy at which ε₁ rises through zero with an ε₂ under 2, or under 5 if that zero is sharp. The strongest peak of energy loss can lie far higher. Over 8 eV ε₁ often grazes zero, so the plasmon can be many eV wide, and another zero could have counted. Its energy hasn't been tested against measurement."], "structure": {"cell": {"a": 4.098, "b": 9.907, "c": 12.054}, "sites": [["Mg", "2a", 0, 0, 0], ["Mg", "4i", 0, 0, 0.2982], ["Zn", "2d", 0.5, 0, 0.5], ["Zn", "4h", 0, 0.1736, 0.5], ["Ga", "8l", 0, 0.2926, 0.1448], ["Ga", "8l", 0, 0.3725, 0.3521]], "relaxed_in": "r²SCAN", "starting_structure": "a calculated one from the Alexandria database"}, "values": {"unscreened_plasma_energy_of_free_electrons_eV": 6.42, "least_unscreened_plasma_energy_over_polarisations_eV": 5.86, "polarisation_of_plasmon_and_onset": "along a", "lowest_plasmon_eV": 13.64, "interband_onset_eV": null, "reflectance_percent": {"450 nm": 77, "550 nm": 76, "633 nm": 76, "650 nm": 75}, "permittivity_at_633_nm": {"ε1": -23, "ε2": 40}, "interband_ε2": {"0.5 eV": 125, "0.75 eV": 80, "1 eV": 64, "1.25 eV": 52, "1.5 eV": 49, "2 eV": 38, "3 eV": 16, "5 eV": 2.7}, "plasmonic_quality_−ε1/ε2_at_633_nm": 0.58, "colour_CIELAB": {"L*": 90, "a*": 0, "b*": -1, "C*": 1}, "sunlight_absorbed_by_an_opaque_piece_percent": 23, "daylight_through_a_10_nm_film_percent": 9, "width_of_hyperbolic_range_eV": 0.0, "absorption_of_a_small_sphere_in_water_um2_per_um3": {"400 to 700 nm": 6.4, "700 to 1350 nm": 2.5}, "mean_interband_ε2_from_800_to_2500_nm": 68}, "ground_state": {"method": "r²SCAN", "program": "dft", "energy_above_hull_meV_per_atom": 50, "magnetic_order": "none"}, "notes_on_the_results": {"notes": ["The free electrons' plasma energy is 6.42 eV (7.0 along a, 6.3 along b and 5.9 along c). The plasmon is given for light polarised along a, where the crystal conducts best. That polarisation's ε₁ first rises through zero at 1.67 eV, but with an ε₂ of 35 that is too damped to count as a plasmon. The lowest zero that is sharp, or has little loss, is the plasmon at 13.64 eV.", "For light polarised along a, the ε₂ of the transitions between bands is already over 1 at 0.3 eV, the lowest energy that is looked at, so no onset is given. A clear window, in which it stays under 1 just above the plasmon, is looked for only where the plasmon lies under 5 eV.", "At 633 nm, by axis, ε is −6.3 + 46i along a, −33 + 43i along b and −30 + 30i along c. Depending on the polarisation, it reflects 68% along a, 79% along b and 79% along c, a contrast of 11 points.", "The absorption of a small sphere of it in water has no strong, clear peak between 0.5 and 5 eV, but rises to 50 μm² per μm³ by 5 eV. The sphere's plasmon needs ε₁ near −3.5 and a small ε₂.", "From 1.67 eV to 1.80 eV, ε₁ is negative for one polarisation and positive for another. But to count as hyperbolic it has to be larger in size than ε₂ in both, and no such range is 0.05 eV wide. Within that stretch it comes nearest at 1.72 eV, where ε is 1.7 + 38i along a, −26 + 54i along b and −37 + 46i along c."]}, "run_times": {"this_property": ["r²SCAN single point with independent-particle optics (14 atoms, 288 k-points, 144-point k-mesh for the optics, 161 bands, k·p interpolation between the k-points): 2.5 min on 4 vCPUs (AMD EPYC)."]}}